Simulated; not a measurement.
{"formula": "AgIn2SbO6", "space_group": "R3", "property": "refractive index and optical absorption", "method": {"name": "r²SCAN by independent particles, moved to HSE06's gap, without excitons, local fields, phonons or spin–orbit coupling", "program": "dft", "known_error": "In our tests on 54 crystals with direct gaps over 1.2 eV, it missed the refractive index measured below the gap by 3% on average, while Abbe numbers were about a quarter too high, and absorption near the edge was often only half the measured."}, "notes": ["The onsets share the error of HSE06's gap. In our tests on 80 compounds of Cu or Ag, HSE06 missed the measured gap by 0.35 eV on average, and was usually too narrow.", "The remaining notes are on the crystal's structure and ground state.", "r²SCAN puts Cu's and Ag's filled d levels too high, so such a compound's gap is typically 0.8 to 1.5 eV too narrow, and can close."], "caution": "Some of these results are doubtful; see the notes after them.", "values": {"refractive_index_at_long_wavelengths": 2.04, "electronic_permittivity": 4.15, "refractive_index_at_589_nm": 2.1, "birefringence_at_long_wavelengths": 0.035, "birefringence_at_589_nm": 0.005, "abbe_number": null, "onset_of_direct_absorption_at_1_per_μm_eV": 1.71, "onset_above_band_gap_eV": 0.17, "onset_of_direct_absorption_at_10_per_μm_eV": 4.09, "direct_absorption_at_589_nm_per_μm": 1.5, "efficiency_of_an_ideal_solar_cell_0.5_μm_thick_by_direct_absorption_percent": 21.3}, "structure": {"cell": {"a": 5.526, "c": 14.791}, "sites": [["Ag", "3a", 0, 0, 0], ["In", "3a", 0, 0, 0.2295], ["In", "3a", 0, 0, 0.7444], ["Sb", "3a", 0, 0, 0.5409], ["O", "9b", 0.0205, 0.346, 0.1433], ["O", "9b", 0.0845, 0.7122, 0.2973]], "relaxed_in": "r²SCAN", "starting_structure": "a calculated one from the Alexandria database"}, "ground_state": {"method": "r²SCAN", "program": "dft", "energy_above_hull_meV_per_atom": 66, "magnetic_order": "none"}, "notes_on_the_results": {"notes": ["Every transition is moved up by 1.08 eV, which makes the least direct gap 1.64 eV, as in HSE06. The band gap in HSE06 is 1.54 eV, and without phonons nothing is absorbed between the two.", "The transition across r²SCAN's least direct gap, at Γ, is weak: its Kane energy 2|p|²/m is 0.35 eV, as a mean over polarisations (0.53 across c and 0.00 along c). That is summed over the 2 transitions within about 0.03 eV of the lowest. The first transition at that point whose mean Kane energy is 1 eV or more lies 1.91 eV higher.", "Some polarisation reaches 1 per μm at 1.66 eV, and at 2.61 eV all of them do, a spread of 0.95 eV. By axis, it is first reached at 1.66 eV across c and 2.61 eV along c.", "Up to 9 eV, the mean ε₂, smoothed, has peaks of 2.3 at 6.0 eV, 2.5 at 6.9 eV and 3.2 at 8.3 eV.", "Light of 589 nm lies above the direct gap, so the index there is the real part of a complex one, which we haven't tested and which can change fast with the wavelength. The mean index rises by 0.0123 from 656 to 486 nm, for an Abbe number of 88.9, which doesn't count, since the crystal absorbs at or near those wavelengths.", "Sunlight (AM1.5G) offers 27.7 mA/cm² above the band gap of 1.54 eV, of which a film 500 nm thick on a mirror, with no reflection at its front, absorbs 18.8 by direct transitions. With only the radiative loss of a perfect absorber with that gap, a film's efficiency would be 21.3%. That is as uncertain as the absorption near the edge.", "The shift exceeds the gap that it corrects, so the strength of the absorption near the edge is uncertain. If p, d or f levels of Sb form a band edge, spin–orbit coupling mixes them, which can brighten a weak or forbidden transition, though not one that parity forbids, and can shrink the spread between polarisations.", "Spin–orbit coupling, which is left out, narrows the least direct gap by 0.10 eV, and may move the onsets by as much."]}, "run_times": {"this_property": ["HSE06 single point with band energies (10 atoms, 5×5×5 k-mesh, bands at 5 k-points): 34 s on 16 vCPUs (AMD EPYC).", "r²SCAN single point with independent-particle optics, 2 runs (10 atoms, 320 k-points): 25 s (1 k-point for the optics, 14 empty bands) and 4.2 min (30 empty bands) on 4 vCPUs (AMD EPYC).", "Together these used 27 vCPU-minutes."]}}